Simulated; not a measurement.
{"formula": "Pt2CuZn5", "space_group": "I4/mmm", "property": "optical response and colour of a metal", "method": {"name": "r²SCAN", "program": "dft", "known_error": "In our tests on 21 metals, its reflectance near 633 nm missed the measured one by 4 percentage points in the median, but by 19 to 28 in copper, TiN and AuAl₂, and in an earlier test by 38 in VN."}, "notes": ["The spectrum is that of independent particles, without local fields or spin–orbit coupling. The free electrons' damping isn't calculated, but taken as 0.1 eV. The transitions between bands are smeared by 0.1 eV, and their lifetimes, which would smooth peaks and dips, are left out.", "A reflectance is a flat surface's at normal incidence, and the colour is that of its mirror reflection in daylight. They and ε are means over polarisations. The film is free-standing and has that mean ε, and the sunlight is AM1.5G. The sphere is far smaller than the wavelength, and a value for a range is a mean over photon energy.", "The lowest plasmon is taken as the first energy at which ε₁ rises through zero with an ε₂ under 2, or under 5 if that zero is sharp. The strongest peak of energy loss can lie far higher. Over 8 eV ε₁ often grazes zero, so the plasmon can be many eV wide, and another zero could have counted. Its energy hasn't been tested against measurement."], "structure": {"cell": {"a": 4.453, "c": 11.119}, "sites": [["Pt", "4e", 0, 0, 0.2511], ["Cu", "2a", 0, 0, 0], ["Zn", "2b", 0, 0, 0.5], ["Zn", "8g", 0, 0.5, 0.1228]], "relaxed_in": "r²SCAN", "starting_structure": "a calculated one from the Alexandria database"}, "values": {"unscreened_plasma_energy_of_free_electrons_eV": 7.87, "least_unscreened_plasma_energy_over_polarisations_eV": 7.25, "polarisation_of_plasmon_and_onset": "across c", "lowest_plasmon_eV": 12.56, "interband_onset_eV": null, "reflectance_percent": {"450 nm": 47, "550 nm": 79, "633 nm": 82, "650 nm": 82}, "permittivity_at_633_nm": {"ε1": -21, "ε2": 11}, "interband_ε2": {"0.5 eV": 23, "0.75 eV": 20, "1 eV": 22, "1.25 eV": 24, "1.5 eV": 29, "2 eV": 9.5, "3 eV": 7.2, "5 eV": 7.7}, "plasmonic_quality_−ε1/ε2_at_633_nm": 1.8, "colour_CIELAB": {"L*": 91, "a*": -5, "b*": 24, "C*": 24}, "sunlight_absorbed_by_an_opaque_piece_percent": 25, "daylight_through_a_10_nm_film_percent": 38, "width_of_hyperbolic_range_eV": 0.0, "absorption_of_a_small_sphere_in_water_um2_per_um3": {"400 to 700 nm": 26, "700 to 1350 nm": 2.9}, "mean_interband_ε2_from_800_to_2500_nm": 23}, "ground_state": {"method": "r²SCAN", "program": "dft", "energy_above_hull_meV_per_atom": 101, "magnetic_order": "none"}, "notes_on_the_results": {"notes": ["The free electrons' plasma energy is 7.87 eV (8.2 across c and 7.2 along c). The plasmon is given for light polarised across c, where the crystal conducts best. That polarisation's ε₁ first rises through zero at 4.16 eV, but with an ε₂ of 7.7 that is too damped to count as a plasmon. The lowest zero that is sharp, or has little loss, is the plasmon at 12.56 eV.", "Up to 8 eV, the mean ε₂ of the transitions between bands has local peaks of 28 at 1.5 eV and 9.1 at 4.6 eV. For light polarised across c, the ε₂ of the transitions between bands is already over 1 at 0.3 eV, the lowest energy that is looked at, so no onset is given. A clear window, in which it stays under 1 just above the plasmon, is looked for only where the plasmon lies under 5 eV.", "At 633 nm, depending on the polarisation, it reflects 82% across c and 84% along c, a contrast of 2 points.", "Between 0.5 and 5 eV, a small sphere of it in water absorbs with its most prominent peak at 2.65 eV, where its cross-section for each volume is 50 μm² per μm³ and ε is −3.4 + 4.7i for the polarisation that absorbs most. By 5 eV that cross-section has risen further, to 68. The sphere's plasmon needs ε₁ near −3.5 and a small ε₂.", "From 2.96 eV to 3.45 eV, ε₁ is negative for one polarisation and positive for another, and that is the widest of several such stretches. But to count as hyperbolic it has to be larger in size than ε₂ in both, and no such range is 0.05 eV wide. Within that stretch it comes nearest at 3.16 eV, where ε is −1.6 + 8.1i across c and 1.2 + 8.4i along c."]}, "run_times": {"this_property": ["r²SCAN single point with independent-particle optics (8 atoms, 576 k-points, 105 bands, k·p interpolation between the k-points): 88 s on 4 vCPUs (Intel Xeon)."]}}